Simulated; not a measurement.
{"formula": "Bi2ScRhO6", "space_group": "P2_1/c", "property": "relaxed structure and formation energy", "method": {"name": "r²SCAN", "program": "dft", "known_error": "On oxides and halides in our tests, it missed measured formation enthalpies by 0.07 eV per atom and volumes by 1% on average. Its competing phases and elements may have used any of our builds. Put on one zero, their energies agreed within 0.13 meV per atom in nine of ten, but about one magnetic run in fifty ended in another state."}, "notes": ["A learned potential took the relaxation's first steps, and DFT finished it. No distortion of lower symmetry was looked for, except any that an order of spins or orbitals brings, so the crystal may be unstable against one.", "The values with spin–orbit coupling rest on a further run, with no atom moved. All the others leave it out. In our tests on four compounds of Pb, formation energies lay 0.12 eV per atom below measured enthalpies on average without the coupling, and 0.03 below with it.", "The hull is built from a list of measured and predicted phases of these elements, in the same method. Most of those were relaxed by a learned potential and then loosely by DFT, which in a few left the potential's cell as it was.", "In our tests the cohesive energies of 22 transition metals missed by 0.4 eV per atom on average, and a compound carries its elements' errors in proportion.", "Without spin–orbit coupling, which lowers free atoms of Tl, Pb, Bi and Po, the cohesive energy is too high.", "A label such as O1 counts that element's sites, in the structure's order.", "Our list of phases has no other structure of this formula, so none was compared.", "In our tests on compounds of Rh, Ir, Pd, Pt or Au with oxygen or a halogen, the gap in r²SCAN was typically 30 to 50% narrower than HSE06's, which may itself be too wide.", "With spin–orbit coupling a gap in r²SCAN is usually too narrow, so it needn't be nearer the real one than the gap without."], "values": {"formation_energy_eV_per_atom": -1.8, "energy_above_hull_meV_per_atom": 35, "cohesive_energy_eV_per_atom": 4.91, "band_gap_eV": 1.71, "gap_is_direct": false, "least_direct_gap_eV": 1.94, "density_g_per_cm3": 8.74, "volume_Å3_per_atom": 12.57, "magnetic_order": "none", "formation_energy_with_spin_orbit_eV_per_atom": -1.706, "band_gap_with_spin_orbit_eV": 1.48, "least_direct_gap_with_spin_orbit_eV": 1.71, "dimensions_of_bonding": 3, "is_polar": false, "nearest_neighbours_Å": {"Rh–O": 2.05, "Sc–O": 2.1, "Bi–O": 2.24}, "neighbours": {"Bi": "8 O at 2.24 to 2.81 Å [1 more O at 3.32 Å]", "Sc": "6 O (2 at 2.10 and 4 at 2.11 Å) [ScO₆ octahedron]", "Rh": "6 O (2 at 2.05 and 4 at 2.07 Å) [RhO₆ octahedron]", "O1": "1 Rh at 2.05 Å, 1 Sc at 2.11 Å and 2 Bi at 2.24 and 2.51 Å", "O2": "1 Rh at 2.07 Å, 1 Sc at 2.10 Å and 3 Bi (1 at 2.31, 1 at 2.68 and 1 at 2.81 Å)", "O3": "1 Rh at 2.07 Å, 1 Sc at 2.11 Å and 3 Bi (1 at 2.37, 1 at 2.69 and 1 at 2.75 Å)"}, "shortest_distances_of_other_pairs_Å": {"Bi–Sc": 3.26, "Bi–Rh": 3.29, "Bi–Bi": 3.91, "Sc–Rh": 3.96}, "lowest_mixture_of_other_formulas": [{"formula": "Bi12Rh12O41", "space_group": "Imm2", "share_of_atoms": 0.424, "formation_energy_eV_per_atom": -1.131, "structure_is_from": "the Materials Project"}, {"formula": "Bi2O3", "space_group": "P2_1/c", "share_of_atoms": 0.304, "formation_energy_eV_per_atom": -1.284, "structure_is_from": "the Materials Project"}, {"formula": "Sc2O3", "space_group": "Ia-3", "share_of_atoms": 0.25, "formation_energy_eV_per_atom": -3.857, "structure_is_from": "the Materials Project"}, {"formula": "Rh", "share_of_atoms": 0.022}], "energy_above_that_mixture_meV_per_atom": 35}, "structure": {"cell": {"a": 5.473, "b": 5.806, "c": 9.546, "beta": 124.01}, "sites": [["Bi", "4e", 0.2578, 0.0514, 0.7464], ["Sc", "2a", 0, 0, 0], ["Rh", "2d", 0.5, 0, 0.5], ["O", "4e", 0.1436, 0.0325, 0.2549], ["O", "4e", 0.2288, 0.6881, 0.0447], ["O", "4e", 0.3661, 0.1963, 0.0508]], "relaxed_in": "r²SCAN", "before_relaxation": {"source": "a calculated one from the Alexandria database", "space_group": "P2_1/c", "cell": {"a": 5.536, "b": 5.857, "c": 9.61, "beta": 123.93}, "sites": [["Bi", "4e", 0.2575, 0.0569, 0.7446], ["Sc", "2a", 0, 0, 0], ["Rh", "2d", 0.5, 0, 0.5], ["O", "4e", 0.1427, 0.0355, 0.2548], ["O", "4e", 0.2269, 0.6878, 0.0437], ["O", "4e", 0.365, 0.1977, 0.0539]]}}, "notes_on_the_results": {"notes": ["Through its 8 O, Bi shares faces with 1 Sc and 1 Rh, edges with 4 Bi, 2 Sc and 2 Rh, and corners with 6 Bi, 1 Sc and 1 Rh. Through its 6 O, Sc shares faces with 2 Bi, edges with 4 Bi, and corners with 2 Bi and 6 Rh. Through its 6 O, Rh shares faces with 2 Bi, edges with 4 Bi, and corners with 2 Bi and 6 Sc.", "The formation energy is relative to rhombohedral Bi, hcp Sc (ferromagnetic in r²SCAN, unlike the real metal; the moments lower that metal by about 40 meV per Sc atom), fcc Rh and O₂ molecules.", "No moments survive from a start with parallel spins.", "The band gap is indirect, from the zone-boundary point k = (0.5, 0, 0) to Γ. The least direct gap lies at Γ. Here k is in the reciprocal axes of the conventional cell."]}, "run_times": {"relaxation_and_ground_state": ["The learned potential PET-MAD, first guess at the structure, which DFT may not use (20 atoms): 9 s on 4 vCPUs (Intel Xeon).", "r²SCAN single point, 2 runs (20 atoms): 8 s (24 k-points) and 18 s (36 k-points, spin-polarised) on 4 vCPUs (AMD EPYC).", "r²SCAN single point (20 atoms, 160 k-points): 11 s on 16 vCPUs (AMD EPYC).", "r²SCAN relaxation (20 atoms, 36 k-points, 6 steps): 10 s on 16 vCPUs (AMD EPYC).", "r²SCAN single point with band energies, 2 runs (20 atoms, 36 k-points): 8 s (bands at 43 k-points) and 15 s (bands at 91 k-points) on 16 vCPUs (AMD EPYC).", "r²SCAN+SOC single point with band energies, 2 runs (20 atoms, 24 k-points): 14 s (with a search for the band edges over many further k-points) and 16 s (bands at 12 k-points) on 16 vCPUs (AMD EPYC).", "Together these used 22 vCPU-minutes."]}}